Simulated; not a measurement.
{"formula": "Ti4CrGa3", "space_group": "I4/mmm", "property": "optical response and colour of a metal", "method": {"name": "r²SCAN", "program": "dft", "known_error": "In our tests on 21 metals, its reflectance near 633 nm missed the measured one by 4 percentage points in the median, but by 19 to 28 in copper, TiN and AuAl₂, and in an earlier test by 38 in VN."}, "notes": ["The spectrum is that of independent particles, without local fields or spin–orbit coupling. The free electrons' damping isn't calculated, but taken as 0.1 eV. The transitions between bands are smeared by 0.1 eV, and their lifetimes, which would smooth peaks and dips, are left out.", "A reflectance is a flat surface's at normal incidence, and the colour is that of its mirror reflection in daylight. They and ε are means over polarisations. The film is free-standing and has that mean ε, and the sunlight is AM1.5G. The sphere is far smaller than the wavelength, and a value for a range is a mean over photon energy.", "The lowest plasmon is taken as the first energy at which ε₁ rises through zero with an ε₂ under 2, or under 5 if that zero is sharp. The strongest peak of energy loss can lie far higher. Over 8 eV ε₁ often grazes zero, so the plasmon can be many eV wide, and another zero could have counted. Its energy hasn't been tested against measurement.", "The remaining notes are on the crystal's structure and ground state.", "r²SCAN puts the magnetic metals Cr, Fe and Co too low in energy beside many of their compounds, so one that has been made can seem unstable, most of all where that element is among its competing phases."], "values": {"unscreened_plasma_energy_of_free_electrons_eV": 2.53, "least_unscreened_plasma_energy_over_polarisations_eV": 2.31, "polarisation_of_plasmon_and_onset": "across c", "lowest_plasmon_eV": 17.38, "interband_onset_eV": null, "reflectance_percent": {"450 nm": 55, "550 nm": 56, "633 nm": 58, "650 nm": 59}, "permittivity_at_633_nm": {"ε1": 5.3, "ε2": 30}, "interband_ε2": {"0.5 eV": 22, "0.75 eV": 32, "1 eV": 27, "1.25 eV": 24, "1.5 eV": 31, "2 eV": 29, "3 eV": 20, "5 eV": 8.9}, "colour_CIELAB": {"L*": 80, "a*": 1, "b*": 1, "C*": 1}, "sunlight_absorbed_by_an_opaque_piece_percent": 44, "daylight_through_a_10_nm_film_percent": 16, "width_of_hyperbolic_range_eV": 0.0, "absorption_of_a_small_sphere_in_water_um2_per_um3": {"400 to 700 nm": 11, "700 to 1350 nm": 3.1}, "mean_interband_ε2_from_800_to_2500_nm": 28}, "structure": {"cell": {"a": 4.344, "c": 12.722}, "sites": [["Ti", "8g", 0, 0.5, 0.1204], ["Cr", "2a", 0, 0, 0], ["Ga", "2b", 0, 0, 0.5], ["Ga", "4e", 0, 0, 0.2428]], "relaxed_in": "r²SCAN", "starting_structure": "a calculated one from the Alexandria database"}, "ground_state": {"method": "r²SCAN", "program": "dft", "energy_above_hull_meV_per_atom": 86, "magnetic_order": "none"}, "notes_on_the_results": {"notes": ["The free electrons' plasma energy is 2.53 eV (2.6 across c and 2.3 along c). The plasmon is given for light polarised across c, where the crystal conducts best. That polarisation's ε₁ first rises through zero at 0.41 eV, but with an ε₂ of 25 that is too damped to count as a plasmon. The lowest zero that is sharp, or has little loss, is the plasmon at 17.38 eV.", "Up to 8 eV, the mean ε₂ of the transitions between bands has local peaks of 32 at 0.8 eV and 35 at 1.7 eV. For light polarised across c, the ε₂ of the transitions between bands is already over 1 at 0.3 eV, the lowest energy that is looked at, so no onset is given. A clear window, in which it stays under 1 just above the plasmon, is looked for only where the plasmon lies under 5 eV.", "At 633 nm, depending on the polarisation, it reflects 60% across c and 56% along c, a contrast of 4 points.", "The absorption of a small sphere of it in water has no strong, clear peak between 0.5 and 5 eV, but rises to 58 μm² per μm³ by 5 eV. The sphere's plasmon needs ε₁ near −3.5 and a small ε₂.", "From 2.48 eV to 2.88 eV, ε₁ is negative for one polarisation and positive for another. But to count as hyperbolic it has to be larger in size than ε₂ in both, and no such range is 0.05 eV wide. Within that stretch it comes nearest at 2.73 eV, where ε is −1.7 + 20i across c and 2.1 + 25i along c."]}, "run_times": {"this_property": ["r²SCAN single point with independent-particle optics (8 atoms, 512 k-points, 114 bands, k·p interpolation between the k-points): 80 s on 4 vCPUs (AMD EPYC)."]}}